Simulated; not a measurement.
{"formula": "Ca4Mg3FeSi8O24", "space_group": "P1", "property": "orbital make-up of the electronic states", "method": {"name": "r²SCAN+U (U = 2.5 eV on Fe), with Löwdin's projections of the states", "program": "our DFT code", "known_error": "In our tests on eleven compounds of Cr to Ni, VASP's U, which acts on other orbitals than our DFT code's, gave the d states 1 to 9 points more of the valence edge, in one made the lowest empty state another band's, and moved the d states' centre up by up to 0.4 eV and the anion's p down by up to 0.6 in the five where those were compared, while another choice of orbitals often changes a share by 10 to 60% of itself."}, "notes": ["Our DFT code projects the states on free atoms' orbitals, made orthogonal by Löwdin's method, and our own script averages over energy, so counts and shares are approximate.", "A shell's centre is the mean energy of the middle 80% of its filled states, over all its element's atoms, and its marks are the means around their 10% and 90% points. Its count includes its share of the bonds, so a formally empty shell has one too.", "What a shell has below the lowest energy that is counted, as in the 2s bands of N, O and F, is left out, so its count can be short.", "Energies are from the valence-band top, and states are counted down to −12 eV. A shell may have gaps between its marks, so its centre is a mean and needn't be a level. Weight in a distant band can pull a mark far out, and the centre too.", "The U lowers the filled states of the shell that it acts on and raises the empty ones, so these figures depend on its size.", "The shares of the highest filled and the lowest empty state are means over any states that are degenerate with them. Those within 0.3 eV can differ, since a flatter band nearby can outweigh that state.", "The rest of the states lies in shells that aren't named, such as most elements' outer s, or in no orbital, as between the atoms. Most metals' empty p shells aren't projected on, so their neighbours' counts and shares take in part of that weight.", "The empty d shell of Ca is projected on for the shares, and not for the counts.", "The d shell of Ca is wide enough to take in part of the neighbours' states, so its weight in the filled states can be too high.", "The remaining notes are on the crystal's structure and ground state.", "In our tests on oxides, the gap in r²SCAN with a U missed measured ones by 0.5 eV on average, and was about as often too wide as too narrow.", "r²SCAN+U can choose the wrong magnetic order, or give one to a crystal that really has none."], "caution": "The crystal's structure or ground state is in some doubt; see the notes after the results.", "values": {"filled_shells": {"Fe 3d": {"electrons_per_atom": 6.2, "centre_eV": -3.26, "lower_mark_eV": -6.3, "upper_mark_eV": -0.3}, "Si 3p": {"electrons_per_atom": 0.9, "centre_eV": -6.67, "lower_mark_eV": -9.3, "upper_mark_eV": -3.9}, "O 2p": {"electrons_per_atom": 5.2, "centre_eV": -4.87, "lower_mark_eV": -8.0, "upper_mark_eV": -2.9}}, "shares_within_0.3_eV_of_the_valence_band_top_percent": {"Fe 3d": 91, "O 2p": 7, "the rest": 1}, "shares_within_0.3_eV_of_the_conduction_band_bottom_percent": {"Fe 3d": 88, "O 2p": 3, "Ca 3d": 3, "Si 3p": 1, "the rest": 5}, "shares_of_the_highest_filled_state_percent": {"Fe 3d": 92, "O 2p": 7, "the rest": 1}, "shares_of_the_lowest_empty_state_percent": {"Fe 3d": 88, "Ca 3d": 6, "O 2p": 2, "Si 3p": 1, "the rest": 3}, "other_spins_edge_below_the_valence_band_top_eV": 1.33, "other_spins_edge_above_the_conduction_band_bottom_eV": 0.0, "top_and_bottom_have_opposite_spins": false}, "structure": {"cell": {"a": 5.262, "b": 6.609, "c": 13.271, "alpha": 90.67, "beta": 101.31, "gamma": 101.54}, "sites": [["Ca", "1a", 0, 0, 0], ["Ca", "1a", 0.1991, 0.3969, 0.7018], ["Ca", "1a", 0.4931, 0.9942, 0.5006], ["Ca", "1a", 0.7003, 0.3942, 0.1991], ["Mg", "1a", 0.3057, 0.6054, 0.3041], ["Mg", "1a", 0.3957, 0.7893, 0.8969], ["Mg", "1a", 0.8039, 0.6058, 0.8061], ["Fe", "1a", 0.8954, 0.7893, 0.3967], ["Si", "1a", 0.0589, 0.5053, 0.0408], ["Si", "1a", 0.1409, 0.8908, 0.6637], ["Si", "1a", 0.2375, 0.0771, 0.2523], ["Si", "1a", 0.4658, 0.3181, 0.9474], ["Si", "1a", 0.5558, 0.5023, 0.5421], ["Si", "1a", 0.6418, 0.8888, 0.1587], ["Si", "1a", 0.7332, 0.0778, 0.7551], ["Si", "1a", 0.9647, 0.3175, 0.4483], ["O", "1a", 0.0595, 0.6703, 0.9532], ["O", "1a", 0.0836, 0.585, 0.1565], ["O", "1a", 0.1179, 0.8053, 0.5492], ["O", "1a", 0.1407, 0.7263, 0.7515], ["O", "1a", 0.2405, 0.9024, 0.3348], ["O", "1a", 0.2668, 0.3268, 0.5185], ["O", "1a", 0.288, 0.3658, 0.0347], ["O", "1a", 0.3357, 0.0861, 0.9069], ["O", "1a", 0.3648, 0.3095, 0.293], ["O", "1a", 0.4153, 0.031, 0.1649], ["O", "1a", 0.4285, 0.0674, 0.6865], ["O", "1a", 0.4715, 0.4941, 0.8652], ["O", "1a", 0.5476, 0.6654, 0.4538], ["O", "1a", 0.5857, 0.5822, 0.658], ["O", "1a", 0.6164, 0.8106, 0.0429], ["O", "1a", 0.6354, 0.72, 0.2443], ["O", "1a", 0.7277, 0.9008, 0.8368], ["O", "1a", 0.7703, 0.3295, 0.0168], ["O", "1a", 0.7841, 0.3634, 0.5342], ["O", "1a", 0.8353, 0.0849, 0.4076], ["O", "1a", 0.8652, 0.3095, 0.7959], ["O", "1a", 0.9105, 0.0299, 0.6677], ["O", "1a", 0.9316, 0.0628, 0.184], ["O", "1a", 0.9707, 0.4906, 0.3643]], "relaxed_in": "r²SCAN+U (U = 2.5 eV on Fe)", "starting_structure": "a calculated one from the Materials Project"}, "ground_state": {"method": "r²SCAN+U", "program": "our DFT code", "energy_above_hull_meV_per_atom": 0, "magnetic_order": "ferromagnetic", "kind_of_order_is_decided_in_this_method": false}, "notes_on_the_results": {"notes": ["The remaining notes are on the crystal's structure and ground state.", "The magnetic order is undecided, since the lowest states are too close to rank with confidence.", "The electrons with a U may settle in several states, and this is the lowest that a search found in this cell."]}, "run_times": {"this_property": ["Our DFT code, r²SCAN+U single point with density of states, 2 runs (40 atoms, 60 k-points, 495-point k-mesh for the density of states, spin-polarised): 11 to 13 min each on 16 vCPUs (AMD EPYC).", "Of these, the runs added for the analysis of the shells (methods run: r²SCAN+U) used 2.9 vCPU-hours.", "Of these, the runs added for the analysis of the band edges (methods run: r²SCAN+U) used 3.4 vCPU-hours.", "A calculation may also rest on runs that weren't added for it."]}}